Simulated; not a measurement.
{"formula": "Ba3TeO4Br2", "space_group": "Amm2", "property": "spin–orbit splittings at the band edges", "method": {"name": "r²SCAN with spin–orbit coupling", "program": "dft", "known_error": "In our tests on 11 semiconductors with no atom heavier than tellurium, r²SCAN's split-off energies were typically 5% under the measured ones (in Carrier and Wei, arXiv:cond-mat/0403409), while its gaps are usually too narrow, and its spin splittings have had only one test against measurement (Sakano et al., arXiv:1205.3005)."}, "notes": ["The bands, and so the gap, were made self-consistent with spin–orbit coupling, with no atom moved.", "Coordinates of k are in the reciprocal axes of the conventional cell.", "The remaining notes are on the crystal's structure and ground state.", "The gap in r²SCAN+rVV10 is typically 20 to 30% too narrow, by our tests."], "values": {"r²SCAN_gap_without_the_coupling_eV": 3.72, "r²SCAN_gap_with_the_coupling_eV": 3.69, "valence_top_at": "near k = (0.49, 0.39, 0)", "conduction_bottom_at": "near k = (0, 0.12, 1)", "valence_spin_splitting_meV": 12, "conduction_spin_splitting_meV": 60, "conduction_spin_splitting_coefficient_α_eV_Å": 0.24}, "structure": {"cell": {"a": 5.886, "b": 5.886, "c": 13.584}, "sites": [["Ba", "2a", 0, 0, 0], ["Ba", "2a", 0, 0, 0.2971], ["Ba", "2b", 0.5, 0, 0.5069], ["Te", "2b", 0.5, 0, 0.8383], ["Br", "2a", 0, 0, 0.6344], ["Br", "2b", 0.5, 0, 0.1437], ["O", "8f", 0.2774, 0.2233, 0.8913]], "relaxed_in": "r²SCAN+rVV10", "starting_structure": "a calculated one, made by putting other elements into a structure from the Materials Project or the Crystallography Open Database and relaxing it with the learned potential PET-OMat"}, "ground_state": {"method": "r²SCAN+rVV10", "program": "dft", "energy_above_hull_meV_per_atom": 19, "magnetic_order": "none"}, "notes_on_the_results": {"notes": ["Without the coupling, neither edge is a threefold level that lies clear of the other bands, so no split-off energy is given.", "Spins at the valence edge: the band's two branches lie 12 meV apart. The edge is a valley away from the k-points at which time reversal makes them meet, so it has no linear coefficient. Of such points the band comes nearest to the edge at the zone-boundary point k = (0.5, 0.5, 0.5), 31 meV lower, near which its branches part by 2αk, with α of 0.07 eV Å roughly across [0 1 2] and next to nothing along it.", "Spins at the conduction edge: the band's two branches lie 60 meV apart. The edge lies 0.133 Å⁻¹ from the zone-boundary point k = (0, 0, 1), where time reversal makes them meet, and 18 meV lower than the band there. Near that point they part by 2αk, with a linear coefficient α of 0.24 eV Å along [0 1 0], 0.15 along [1 0 0], and next to nothing at right angles to both. The spins circle round the point at right angles to k, in Rashba's pattern. Their component along any one axis makes up at most 71% of their squared length, with each direction of k weighted by its splitting squared. Rashba's pattern makes up 95% of the spins' squared length, with the same weights."]}, "run_times": {"this_property": ["r²SCAN single point, 2 runs (10 atoms): 7 s (36 k-points) and 17 s (200 k-points) on 4 vCPUs (AMD EPYC).", "r²SCAN single point with band energies, 3 runs (10 atoms, 36 k-points): from 11 s (bands at 20 k-points) to 20 s (bands at 63 k-points) on 4 vCPUs (AMD EPYC), summing to 42 s.", "r²SCAN+SOC single point with band energies (10 atoms, 36 k-points, with a search for the band edges over many further k-points): 36 s on 16 vCPUs (AMD EPYC).", "Together these used 14 vCPU-minutes."]}}